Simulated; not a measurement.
{"property": "adsorption energy", "adsorbate": "Ru(EtCp)2", "adsorbate_name": "bis(ethylcyclopentadienyl)ruthenium", "adsorbate_formula": "C14H18Ru", "surface": "bare β-Mo₂N(001)", "series": ["Adsorption of compounds of Ru on bare β-Mo₂N(001), changing the ligands", "Adsorption of Ru(EtCp)2 on the bare (100) faces of cubic nitrides and carbides, changing the compound"], "definition": "The energy of the slab with one adsorbate, less those of the relaxed clean slab and the free adsorbate, so that a negative one means binding. It has no zero-point, thermal or spin–orbit term.", "method": "Plane-wave PAW DFT, with a dipole correction and Gaussian smearing of 0.2 eV, extrapolated to none. r²SCAN+rVV10 relaxed the slabs at a cutoff of 570 eV with a shifted 2×2 mesh, and their energies are single points with a Γ-centred 3×3 mesh. rev-vdW-DF2 and vdW-DF2 each relaxed the lowest structure and its references again, with no search of its own (so a looser form may be lower in it) and with the slab scaled to its own lattice, at 510 eV (570 for vdW-DF2). The free adsorbate is in a box, at Γ with 0.01 eV of smearing, relaxed from a conformer that the learned potential OrbMol chose. The DFT code's cutoffs are the middle of a smooth edge, and its single points have its search for lower electronic states. The slab's runs have no spin, though r²SCAN+rVV10 would lower the clean one's free energy at this smearing by 0.04 eV by making it magnetic, which is probably an artefact.", "slab": "The slab was cut from the bulk crystal, with 4 atomic layers. The lowest 2 are held at the bulk's places. The best arrangements from annealing with the learned potential PET-MAD-S were at most 0.01 eV lower in DFT. Its cell has 64 Mo and 32 N, and one adsorbate on one side, which is 0.69 per nm².", "search": "The learned potential PET-MAD with D3 and another learned potential proposed poses from 240 starts and 48 further moves. DFT took a few steps in 14 trials, and went on to relax 4. The search was for the whole molecule, and didn't look for its reactions, whose products may lie much lower. A further search with PET-MAD, from 80 more starts, let the molecule's ligands slip on its metal, and DFT's trials include its best whole poses. Starts were put in contact, so a barrier may lie between the gas and a structure here.", "known_errors": "Against 5 measured energies of small molecules on RuO₂, IrO₂ and TiN, r²SCAN+rVV10 failed our check. It missed them by 0.47 eV on average (41% of their mean), mostly binding too strongly. The other methods' errors in the energies were 31% in rev-vdW-DF2, 17% in vdW-DF2 and 36% in RPBE. None of those adsorbates had Ru. Against the RPA on its own structures, on Cu, Ru, Mo and TiN, r²SCAN+rVV10 bound molecules more strongly by 0.42 eV on average (44%, in 38 cases), and atoms and radicals by 0.45 eV (12%, in 17). rev-vdW-DF2 did so by 21% and 13%. In 70 random cases, two searches that were at least as thorough as this one differed by over 0.05 eV in five (by up to 1.2 eV, or about 50%), and in a sixth only one of them found a minimum with the molecule whole. So a lower structure is missed in a few per cent or more. In 25 cases, 1.3 to 2 times the area moved the energy by 0.02 eV on average (1%), and 0.19 at most. On ten metallic faces two more held layers moved CO's and O's energies by 0.06 eV on average (2%), and by 0.13 at most.", "notes": ["A ligand has slipped or loosened, so that 3 of the molecule's 10 Ru–C bonds are still near a normal length.", "The energies here count from a higher, metastable form."], "doubts": ["Some of these results are doubtful; see the notes after them."], "adsorption_energy_eV": {"r²SCAN+rVV10": -2.91, "rev-vdW-DF2": -2.56, "vdW-DF2": null}, "why_null": {"vdW-DF2": "It didn't keep this form in that functional. It is split into C7H9Ru (bonded to the surface's Mo and N) and C7H9 (bonded to the surface's Mo). Within the adsorbate 9 Ru–C bonds opened. Within the slab 1 Mo–N bond opened."}, "agreement": "The 2 functionals agree on the sign. They span 0.35 eV, or 12% of r²SCAN+rVV10's value.", "in_r²SCAN+rVV10": {"geometry": {"about": "A bond here is a distance within 0.4 Å of the sum of two covalent radii, or 0.3 Å with H.", "binding": "Its Ru is bonded to 2 Mo and 1 N of the surface; 4 of its C are each bonded to 1 Mo of the surface; 2 of its C are each bonded to 2 Mo of the surface; 1 of its H is bonded to 1 Mo of the surface. Within the adsorbate 7 Ru–C bonds opened.", "bonds_to_the_surface": {"adsorbate Ru (which had bonds to 10 C) to surface Mo (which had 3 N among its neighbours)": {"ang": [2.35], "bond_index_ICOBI": [1.1]}, "adsorbate Ru (which had bonds to 10 C) to surface Mo (which had 2 N among its neighbours)": {"ang": [2.6], "bond_index_ICOBI": [0.56]}, "adsorbate Ru (which had bonds to 10 C) to surface N (which had bonds to 5 Mo)": {"ang": [2.11], "bond_index_ICOBI": [0.32]}, "adsorbate C (which had bonds to 2 C, 1 H and 1 Ru) to surface Mo (which had 3 N among its neighbours)": {"ang": [2.25, 2.26, 2.3, 2.31], "bond_index_ICOBI": [0.5, 0.38, 0.35, 0.43]}, "adsorbate C (which had bonds to 3 C and 1 Ru) to surface Mo (which had 2 N among its neighbours)": {"ang": [2.34], "bond_index_ICOBI": [0.41]}, "adsorbate C (which had bonds to 2 C, 1 H and 1 Ru) to surface Mo (which had 2 N among its neighbours)": {"ang": [2.35, 2.45, 2.47], "bond_index_ICOBI": [0.29, 0.26, 0.23]}, "adsorbate H (which had bonds to 1 C) to surface Mo (which had 3 N among its neighbours)": {"ang": [2.07], "bond_index_ICOBI": [0.1]}}, "height_of_its_lowest_C_over_the_outermost_Mo_and_N_ang": 1.58, "its_most_changed_bonds_free_and_adsorbed_ang": {"Ru–C": [[2.18, 4.066], [2.178, 4.007], [2.177, 3.484], [2.181, 3.086]], "C–H": [[1.079, 1.143], [1.079, 1.126], [1.079, 1.122], [1.08, 1.094]], "C–C": [[1.427, 1.484], [1.428, 1.48], [1.428, 1.477], [1.428, 1.471]]}, "largest_move_in_the_slab_but_for_H_ang": {"N": 0.36}, "shortest_distance_to_its_periodic_images_ang": 2.71}, "parts_of_the_energy_eV": {"straining_the_slab": 1.24, "straining_the_adsorbate": 8.88, "between_its_periodic_images_without_the_slab": -0.02, "joining_the_two_in_those_shapes": -13.01}, "rVV10's_term_within_the_whole_eV": -1.46, "bader_charges_e": {"net_on_the_adsorbate's_atoms": -1.55, "at_its_closest_bonds_before_and_after": {"adsorbate Ru (which had bonds to 10 C)": [0.66, 0.23], "surface N (which had bonds to 5 Mo)": [-1.52, -1.47], "adsorbate C (which had bonds to 3 C and 1 Ru)": [-0.1, -0.17], "adsorbate C (which had bonds to 2 C, 1 H and 1 Ru)": [-0.11, -0.25]}}, "dipole_of_the_free_adsorbate_debye": 0.55, "work_function_clean_and_covered_eV": [3.79, 3.32], "d_band_centre_of_the_clean_site_from_the_fermi_level_eV": {"Mo": -0.35}, "other_relaxed_structures": [{"binding": "Its Ru is bonded to 1 Mo and 1 N of the surface; 2 of its C are each bonded to 1 Mo of the surface; 2 of its C are each bonded to 2 Mo of the surface; 2 of its H are each bonded to 1 Mo of the surface. Within the adsorbate 3 Ru–C bonds opened.", "closest_bonds": ["adsorbate Ru (which had bonds to 10 C) to surface Mo (which had 2 N among its neighbours), 2.69 Å", "adsorbate C (which had bonds to 2 C, 1 H and 1 Ru) to surface Mo (which had 2 N among its neighbours), 2.23 Å"], "energy_from_the_same_zero_eV": -2.39}, {"binding": "2 of its C are each bonded to 2 Mo of the surface; its Ru is bonded to 3 Mo of the surface; 1 of its C is bonded to 1 Mo of the surface; 1 of its H is bonded to 1 Mo of the surface. Within the adsorbate 2 Ru–C bonds opened.", "closest_bonds": ["adsorbate C (which had bonds to 2 C, 1 H and 1 Ru) to surface Mo (which had 2 N among its neighbours), 2.20 Å", "adsorbate C (which had bonds to 2 C, 1 H and 1 Ru) to surface Mo (which had 2 N among its neighbours), 2.21 Å"], "energy_from_the_same_zero_eV": -1.67}], "structure": {"about": "In Å, from the slab's nearest atom, with z along the outward normal.", "cell_ang": [[12.014, 0.0, 0.0], [0.0, 12.014, 0.0], [0.0, 0.0, 30.0]], "adsorbate": ["Ru 1.32 -5.30 1.78", "C 1.03 -6.68 3.44", "C 0.07 -7.72 3.13", "C -1.33 -7.73 3.62", "C -2.06 -9.06 3.49", "C 0.67 -8.68 2.31", "C 2.06 -8.28 2.02", "C 2.24 -6.98 2.70", "H 0.96 -6.12 4.37", "H -1.34 -7.40 4.67", "H -1.89 -6.96 3.07", "H -2.08 -9.39 2.44", "H -3.09 -8.98 3.83", "H -1.57 -9.85 4.05", "H 0.30 -9.70 2.24", "H 2.84 -9.06 2.24", "H 3.24 -6.69 3.03", "C 0.77 -1.33 1.71", "C 0.27 -2.55 2.33", "C -1.00 -2.54 3.16", "C -1.69 -3.88 3.35", "C 1.43 -3.34 2.76", "C 2.65 -2.61 2.37", "C 2.24 -1.34 1.77", "H 0.21 -0.38 2.02", "H -0.72 -2.15 4.15", "H -1.69 -1.81 2.74", "H -1.00 -4.63 3.73", "H -2.07 -4.26 2.40", "H -2.53 -3.79 4.05", "H 1.41 -3.75 3.78", "H 3.58 -2.72 2.92", "H 2.79 -0.40 2.05"], "nearest_atoms_of_the_slab": ["Mo 0.00 0.00 0.00", "N 1.67 -4.18 0.02", "Mo 2.97 0.13 -0.08", "Mo 3.05 -8.74 0.05", "Mo 3.07 -2.61 0.10", "Mo 0.07 -2.80 0.01", "Mo -0.13 -5.96 0.06", "Mo 0.06 -8.86 -0.05", "N -1.65 -1.35 0.24", "N 1.53 -10.39 0.10", "Mo 3.02 -5.81 -0.13", "Mo -2.98 -8.88 -0.02", "N 4.72 -1.27 0.31", "N -1.55 -7.38 0.27", "Mo -3.05 -2.89 -0.01", "N 4.57 -7.31 0.31", "Mo -3.03 -5.85 -0.13", "N -4.51 -4.38 0.32", "N -4.48 -10.30 0.32", "Mo 1.54 -1.32 -1.81", "Mo -3.02 -11.84 -0.10"]}}, "as_the_other_functionals_relaxed_it": {"rev-vdW-DF2": {"lattice_longer_by_percent": 0.3, "bond_from_its_Ru_to_Mo_ang": 2.36}}, "orbital_levels_from_the_vacuum_eV": {"about": "An empty level within 1.2 eV of the vacuum is left out.", "r²SCAN+rVV10": {"free_adsorbate": {"highest_filled": -4.68}}}, "notes_on_the_results": {"doubts": ["It counts as whole, but has 7 Ru–C bonds stretched by over 18%, and so has gone part of the way to a reaction."]}, "runs_below": "They are those on the slab with its adsorbate, and any that ran out of memory. The references' had like inputs, and are left out with their warnings. The first steps were stopped after six on purpose, which the DFT code can call a failure.", "run_times": ["run in the DFT code that needed more memory: 72 s on 8 vCPUs (AMD EPYC).", "relaxations with a learned potential, and not DFT (129 atoms): 23 s on one shared H100.", "search for poses with the learned potential PET-MAD-S 1.6.0 and D3, 2 runs (129 atoms): 1,655 to 2,024 s each on 16 vCPUs (AMD EPYC).", "r²SCAN+rVV10 first steps from several poses in the DFT code, 4 runs (129 atoms): 1,559 to 4,113 s each on 8 vCPUs (AMD EPYC, Intel Xeon).", "r²SCAN+rVV10 relaxation, 5 runs (129 atoms): 1,082 to 2,020 s each on 8 vCPUs (AMD EPYC, Intel Xeon).", "r²SCAN+rVV10 single point, 3 runs (129 atoms): 352 to 2,861 s each on 16 vCPUs (AMD EPYC, Intel Xeon).", "rev-vdW-DF2 relaxation (129 atoms): 747 s on 8 vCPUs (Intel Xeon).", "rev-vdW-DF2 single point (129 atoms): 161 s on 16 vCPUs (AMD EPYC).", "vdW-DF2 relaxation (129 atoms): 1,836 s on 8 vCPUs (AMD EPYC).", "vdW-DF2 single point (129 atoms): 344 s on 16 vCPUs (Intel Xeon)."]}